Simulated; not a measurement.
{"formula": "Ba2MgSbAs", "space_group": "Cmc2_1", "property": "electronic permittivity and Born charges", "method": {"name": "HSE06 perturbation theory, with the ions held, on the structure from r²SCAN+rVV10", "program": "dft", "known_error": "In our tests of HSE06 on 19 crystals without moments, the electronic permittivity was typically 2% from the measured one, and at worst 35% too low."}, "notes": ["The indices and the reflectance, at normal incidence, hold well below the gap and above the vibrations, and the polarisability is by Clausius and Mossotti's relation. A single permittivity is a mean over directions, and the single index and the reflectance follow from the mean electronic permittivity. The principal indices are listed lowest first, and the birefringence is their spread.", "Tensors have x along a and y in the plane of a and b, and a Born tensor is that of the atom at its site's listed position, with a row for each direction of the field. An element's sites are numbered in the structure's order.", "The structure's stability wasn't tested in HSE06.", "The values leave out spin–orbit coupling.", "The remaining notes are on the crystal's structure and ground state.", "Without spin–orbit coupling, a narrow gap in r²SCAN+rVV10 of a compound of Sb, Te, Hg or Tl can be too wide as well as too narrow.", "With spin–orbit coupling a gap in r²SCAN+rVV10 is usually too narrow, so it needn't be nearer the real one than the gap without."], "caution": "Some of these results are doubtful; see the notes after them.", "structure": {"cell": {"a": 4.781, "b": 18.314, "c": 7.948}, "sites": [["Ba", "4a", 0, 0.0312, 0], ["Ba", "4a", 0, 0.1958, 0.2936], ["Mg", "4a", 0, 0.4087, 0.1375], ["Sb", "4a", 0, 0.1695, 0.723], ["As", "4a", 0, 0.4449, 0.7957]], "relaxed_in": "r²SCAN+rVV10", "starting_structure": "a calculated one from the Open Quantum Materials Database"}, "values": {"electronic_permittivity": 8.3, "refractive_index": 2.88, "principal_refractive_indices": [2.845, 2.872, 2.927], "birefringence": 0.083, "reflectance_below_the_gap": 0.235, "electronic_polarisability_Å3_per_formula_unit": 29.4, "electronic_permittivity_tensor": [[8.57, 0, 0], [0, 8.09, 0], [0, 0, 8.25]], "born_charges_e": [{"site": "Ba1", "mean": 2.2, "tensor": [[2.51, 0, 0], [0, 1.6, -0.05], [0, -0.14, 2.49]]}, {"site": "Ba2", "mean": 2.59, "tensor": [[2.42, 0, 0], [0, 3.15, -0.55], [0, -0.56, 2.21]]}, {"site": "Mg", "mean": 1.76, "tensor": [[2.04, 0, 0], [0, 1.58, -0.12], [0, 0.11, 1.65]]}, {"site": "Sb", "mean": -3.16, "tensor": [[-3.34, 0, 0], [0, -3.26, -0.11], [0, -0.05, -2.9]]}, {"site": "As", "mean": -3.38, "tensor": [[-3.63, 0, 0], [0, -3.07, 0.41], [0, 0.22, -3.45]]}]}, "ground_state": {"method": "r²SCAN+rVV10", "program": "dft", "energy_above_hull_meV_per_atom": 30, "magnetic_order": "none"}, "notes_on_the_results": {"notes": ["Where the gap without exact exchange is narrow or closed, as it is here, HSE06's electronic permittivity can be far off."]}, "run_times": {"this_property": ["HSE06 single point (10 atoms, 24 k-points): 34 s on 16 vCPUs (Intel Xeon).", "HSE06 DFPT permittivity and Born charges with their ground state (10 atoms, 24 k-points, further k-points of its own for the field's response): 6.5 min on 32 vCPUs (Intel Xeon).", "Together these used 3.6 vCPU-hours."]}}